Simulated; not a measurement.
{"formula": "TlNbF6", "space_group": "R-3", "property": "refractive index and optical absorption", "method": {"name": "r²SCAN by independent particles, moved to HSE06's gap, without excitons, local fields, phonons or spin–orbit coupling", "program": "dft", "known_error": "In our tests on 54 crystals with direct gaps over 1.2 eV, it missed the refractive index measured below the gap by 3% on average, while Abbe numbers were about a quarter too high, and absorption near the edge was often only half the measured."}, "notes": ["If p, d or f levels of Tl form a band edge, spin–orbit coupling mixes them, which can brighten a weak or forbidden transition, though not one that parity forbids.", "The onsets share the error of HSE06's gap. We have no test on such crystals, and in our tests on other compounds of early transition metals HSE06 was usually wider than the measured gap, mostly an edge of absorption, by 0.4 to 1.0 eV.", "In our tests on five halides of Tl or Pb, HSE06's gap with the coupling was 0.4 to 1.0 eV narrower than the measured one.", "Coordinates of k are in the reciprocal axes of the conventional cell.", "The remaining notes are on the crystal's structure and ground state.", "The gap of a halide in r²SCAN is typically 25 to 35% too narrow, by our tests."], "caution": "The crystal's structure or ground state is in some doubt; see the notes after the results.", "structure": {"cell": {"a": 5.557, "c": 17.285}, "sites": [["Tl", "3a", 0, 0, 0], ["Nb", "3b", 0, 0, 0.5], ["F", "18f", -0.039, 0.2572, 0.5643]], "relaxed_in": "r²SCAN", "starting_structure": "a calculated one, made by putting other elements into a structure from the Materials Project or the Crystallography Open Database and relaxing it with the learned potential PET-OMat"}, "values": {"refractive_index_at_long_wavelengths": 1.6, "electronic_permittivity": 2.55, "refractive_index_at_589_nm": 1.62, "refractive_index_at_589_nm_by_polarisation": {"across c": 1.62, "along c": 1.63}, "birefringence_at_long_wavelengths": 0.017, "birefringence_at_589_nm": 0.019, "abbe_number": 36, "onset_of_direct_absorption_at_1_per_μm_eV": 5.32, "onset_above_band_gap_eV": 0.0, "onset_of_direct_absorption_at_10_per_μm_eV": 5.42, "direct_absorption_at_589_nm_per_μm": 0, "efficiency_of_an_ideal_solar_cell_0.5_μm_thick_by_direct_absorption_percent": 0.0}, "ground_state": {"method": "r²SCAN", "program": "dft", "energy_above_hull_meV_per_atom": 27, "magnetic_order": "none"}, "notes_on_the_results": {"notes": ["Every transition is moved up by 0.79 eV, which makes the least direct gap 5.32 eV, as in HSE06. That is also its band gap.", "The transition across r²SCAN's least direct gap, at the zone-boundary point k = (0.5, 0, 0.5), is weak: its Kane energy 2|p|²/m is 0.52 eV, as a mean over polarisations (0.29 across c and 0.96 along c). The first transition at that point whose mean Kane energy is 1 eV or more lies 1.90 eV higher.", "The polarisations' onsets lie close together: their spread, from where one reaches 1 per μm to where all do, is 0.01 eV.", "Up to 12 eV, the mean ε₂, smoothed by 0.1 eV, has peaks of 2.1 at 5.6 eV, 8.7 at 7.7 eV, 4.6 at 8.7 eV and 2.0 at 10.3 eV.", "The remaining notes are on the crystal's structure and ground state.", "The crystal's relaxation moved far from the starting structure.", "The crystal lies 27 meV per atom above another structure of this formula, one from our own calculations in space group R-3 too but with its atoms arranged differently."]}, "run_times": {"this_property": ["HSE06 single point with band energies (8 atoms, 50 k-points, bands at 4 k-points): 8 s on 16 vCPUs (AMD EPYC).", "r²SCAN single point with independent-particle optics (8 atoms, 100 k-points, 70 bands, k·p interpolation between the k-points): 30 s on 4 vCPUs (Intel Xeon).", "r²SCAN single point with independent-particle optics (8 atoms, 100 k-points, 1 k-point for the optics, 24 empty bands): 12 s on 4 vCPUs (Intel Xeon).", "Together these used 4.9 vCPU-minutes."]}}